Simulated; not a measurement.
{"formula": "Cu2FeF6", "space_group": "P2_1/c", "property": "lattice thermal conductivity", "of": {"temperature_K": 600}, "method": {"name": "the phonons' Boltzmann equation with three-phonon, four-phonon and isotope scattering but none by spins, and wave-like tunnelling between branches, on forces from r²SCAN+U", "program": "The DFT code, phono3py 4.13 and FourPhonon 1.3, with our own scripts for the force constants", "known_error": "In our tests near 300 K, some in PBEsol, crystals that were too anharmonic for this method or had imaginary modes came out at 0.3 to 4 times the measured value."}, "notes": ["The crystal is taken as perfectly ordered, and any mixing of its elements on one kind of site, as in a solid solution, would usually lower the conductivity, and greatly if their masses differ widely.", "An element's sites are numbered in the order in which the structure lists them.", "Wavevectors q are in the reciprocal axes of the conventional cell.", "The remaining notes are on the crystal's structure and ground state.", "r²SCAN+U can choose the wrong magnetic order, or give one to a crystal that really has none.", "With a U, an order of the d orbitals can distort a crystal far more than it really does."], "caution": "Some of these results are doubtful; see the notes after them.", "values": {"conductivity_W_per_m_K": null}, "structure": {"cell": {"a": 5.726, "b": 4.566, "c": 10.133, "beta": 123.42}, "sites": [["Cu", "4e", 0.3225, 0.0026, 0.8209], ["Fe", "2a", 0, 0, 0], ["F", "4e", 0.0245, 0.7425, 0.1657], ["F", "4e", 0.318, 0.2483, 0.1711], ["F", "4e", 0.3373, 0.6898, 0.4992]], "relaxed_in": "r²SCAN+U (U = 2.5 eV on Fe)", "starting_structure": "a calculated one from the Alexandria database"}, "ground_state": {"method": "r²SCAN+U", "program": "dft", "energy_above_hull_meV_per_atom": 60, "magnetic_order": "antiferromagnetic", "kind_of_order_is_decided_in_this_method": false}, "notes_on_the_results": {"notes": ["The conductivity isn't settled, since in displacements as large as thermal motion's at 600 K the cubic forces are 35.3% of the harmonic ones, and we trust force constants of the lattice at rest only up to 30%. The fitted force constants give no imaginary phonon.", "Its phonons' widths are on average 9.4% of their frequencies, where we trust this perturbation theory only up to 8%. The solution itself came to 1.79 W/(m K), as a mean over directions. That and the figures below may be far off, and count as no values. In our tests, crystals that were too anharmonic mostly came out at 0.4 to 0.9 times their measured conductivities, but CuI at 4 times. The force constants were fitted to the forces in 20 randomly displaced supercells, with Born charges found by perturbation theory with PBEsol+U, on the crystal as relaxed in that, with a U of 7 eV on Cu and 3.5 eV on Fe.", "By direction, the solution came to 1.43 W/(m K) along a, 1.27 along b and 2.23 along c, and its principal values are 1.27, 1.42 and 2.69. The lowest lies along b.", "The forces are those of the antiferromagnetic state that was calculated, at 0 K. Its spins or orbitals then have less symmetry than the crystal, so the fit averages the force constants over their domains, and misses the harmonic forces by 1.6%. Heat that the spins carry is left out, and so is their scattering of phonons. That scattering would lower the lattice's part, above all where the spins are disordered. In our test at 300 K, MnF₂, MnO and MnTe, and NiO and Fe₂O₃ with a U, came out at 0.7 to 1.4 times their measured conductivities, but Cr₂O₃ at 3.4 times.", "The heat capacity is 3.25 MJ/(m³ K). In displacements as large as classical thermal motion's, the cubic forces are 35% of the harmonic ones. The strongest bonds set that figure, which says little of a loosely held atom. Over all the modes, most of which carry little heat, the phonons' widths are on average 9.4% of their frequencies. Four-phonon collisions make 19% of the scattering of those that carry the heat.", "Half of the heat is carried by phonons below 55 cm⁻¹, and nine tenths below 165, in a spectrum that reaches 513. Half is carried by free paths of over 6.2 nm, in modes that hold 1.1% of the heat capacity. Half is carried by phonons that are faster than 2.2 km/s, and half by those that live longer than 2.3 ps. These medians follow whichever modes still carry the heat, so more scattering can raise them. Those figures are of the mean over directions. In the worst one, half of the heat is carried by modes that hold 0.63% of the heat capacity, and the carriers' velocities have a median component that way of 1.5 km/s, and their lifetimes a median of 2.6 ps. In the best, those are 0.56%, 1.9 km/s and 2.3 ps.", "By frequency, in steps of 50 cm⁻¹ from zero, the shares of the heat are 43, 37, 7, 4, 2 and 2%, with 4% above 300. By branch, counted from the lowest at each wavevector, the first 6 carry 25, 23, 20, 6, 6 and 2%, and the other 48 together 19%.", "These are the 8 modes with the largest shares of the heat on this mesh of 315 wavevectors, each with its number of equivalent wavevectors, its frequency, speed and lifetime, and their joint share: branch 3 at q = (0, 0, 1/5), ×2, 47 cm⁻¹, 5.8 km/s, 6.3 ps, 3.6%; branch 3 at q = (0, 1/9, 1/5), ×4, 55 cm⁻¹, 5.0 km/s, 4.0 ps, 3.1%; branch 1 at q = (0, 0, 1/5), ×2, 19 cm⁻¹, 2.4 km/s, 24 ps, 2.4%; branch 2 at q = (1/7, 0, −1/5), ×2, 22 cm⁻¹, 2.7 km/s, 14 ps, 2.0%; branch 2 at q = (0, 0, 1/5), ×2, 20 cm⁻¹, 2.5 km/s, 18 ps, 1.9%; branch 2 at q = (0, 1/9, 0), ×2, 20 cm⁻¹, 2.4 km/s, 16 ps, 1.8%; branch 1 at q = (0, 1/9, 1/5), ×4, 23 cm⁻¹, 2.1 km/s, 12 ps, 1.7%; branch 3 at q = (0, 1/9, 0), ×2, 26 cm⁻¹, 3.2 km/s, 8.8 ps, 1.7%. The modes nearest Γ also stand for the longer waves that the mesh misses, so their shares, and those of the lowest frequencies, depend on the mesh. The four-phonon rates are sampled at random, so the lifetime and share of a mode that is scattered mostly that way can be far off.", "It would be 16% higher without four-phonon scattering, the same with one isotope of each element, and the same by relaxation times, which treat every collision as resisting the flow. Tunnelling between modes gives 34% of it, or 0.61 W/(m K), which is left out of the shares of the heat above. Our own correction for the longest sound waves, which phono3py's mesh samples poorly, gives 9% of the conductivity. In grains of 100 nm, whose walls scatter every phonon, it is 1.66 W/(m K), or 93% as much. That includes 0.61 W/(m K) of tunnelling, which was calculated again with the walls' scattering added to the modes' widths. Of the heat in those grains, tunnelling aside, half is carried below 59 cm⁻¹ and nine tenths below 177, and the lowest three branches carry 64%. With tunnelling, the conductivity within such a grain is 1.34 W/(m K) along a, 1.19 along b and 2.05 along c. Tunnelling isn't calculated again for the mean values without four-phonon scattering and with one isotope of each element, but is held at 0.61 W/(m K).", "By the fitted force constants, the lowest optical mode at Γ is 70 cm⁻¹, with 58% of its kinetic energy on F (27% on F2 and 26% on F1) and 42% on Cu; and the lowest mode of the waves that double the cell, at q = (0, 0, 1/2), is 45 cm⁻¹, with 41% of its kinetic energy on F (17% on F1 and 16% on F2), 40% on Cu and 19% on Fe. A mode can be low because its atoms are heavy, so these shares needn't show which atom is held most loosely.", "At 600 K its phonons are strongly damped. Heat then also shifts their frequencies, which is left out, and can change the value by a third or more.", "A separate calculation of its harmonic spectrum, by frozen waves, found no imaginary mode at its own wavevectors.", "The remaining notes are on the crystal's structure and ground state.", "The crystal's relaxation began in space group Pnnm with 18 atoms in the primitive cell, and didn't keep that symmetry.", "The magnetic order is undecided, since the lowest states are too close to rank with confidence.", "The gap depends on the order: in r²SCAN+U and on the same k-points, another state, with a net moment of 6.0 μB per formula unit, has a gap that is 0.07 eV narrower.", "The crystal has moments on Cu, which has no U, and in our tests on such compounds the gap in r²SCAN+U was typically a third of HSE06's."]}, "run_times": {"this_property": ["Drawing of randomly displaced supercells: 5 s on 4 vCPUs (Intel Xeon).", "r²SCAN+U single point, 23 runs (spin-polarised): from 21 min (288 atoms, 2×2×2 k-mesh) to 1.9 h (360 atoms, 12 k-points) on 32 vCPUs, summing to 20 h.", "r²SCAN+U single point (216 atoms, 12 k-points, spin-polarised): 20 min on 16 vCPUs (Intel Xeon).", "PBEsol+U single point, 4 runs (72 atoms, spin-polarised): from 12 s (15 k-points) to 1.7 min (64 k-points) on 16 vCPUs, summing to 3.8 min.", "PBEsol+U search for the lowest filling of the orbitals (72 atoms, 6 k-points, spin-polarised, light settings): 9.5 min on 16 vCPUs (Intel Xeon).", "PBEsol+U relaxation (72 atoms, 24 k-points, spin-polarised, 7 steps): 58 s on 16 vCPUs (AMD EPYC).", "PBEsol+U single point with band energies, 2 runs (72 atoms, 48 k-points, spin-polarised): 48 s (bands at 22 k-points) and 3.0 min (bands at 69 k-points) on 16 vCPUs (AMD EPYC).", "PBEsol+U DFPT permittivity and Born charges with their ground state (72 atoms, 48 k-points, spin-polarised): 3.6 h on 32 vCPUs (AMD EPYC).", "phono3py and FourPhonon, phonon Boltzmann transport with three-phonon scattering and randomly sampled four-phonon processes, after a fit of force constants to given forces (18 atoms, 315 three-phonon q-points): 3.8 min on 16 vCPUs (Intel Xeon).", "Together these used 751 vCPU-hours."]}}